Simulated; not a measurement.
{"formula": "K3Pu3GeS8", "space_group": "R-3m", "property": "band gap", "method": {"name": "HSE06, without phonons or spin–orbit coupling", "program": "dft", "known_error": "In our tests HSE06 left no gap in two magnets that are measured to have one of about 1 eV or more."}, "notes": ["The calculation keeps the crystal's symmetry, so it could miss a gap that needs orbitals or charges to order, or atoms to pair.", "The remaining notes are on the crystal's structure and ground state.", "A partly filled 5f shell has several states in r²SCAN, and a calculation can end in one that is up to 0.1 eV per atom above the lowest, with another gap and another ranking of the magnetic orders.", "r²SCAN puts the filled 5f levels of plutonium too high and the empty ones too low, so the real gap may be much wider than r²SCAN's.", "r²SCAN+rVV10 can choose the wrong magnetic order, or give one to a crystal that really has none."], "caution": "Some of these results are doubtful; see the notes after them.", "structure": {"cell": {"a": 8.034, "c": 21.825}, "sites": [["K", "9d", 0.5, 0, 0.5], ["Pu", "9e", 0.5, 0, 0], ["Ge", "3a", 0, 0, 0], ["S", "6c", 0, 0, 0.264], ["S", "18h", 0.1713, 0.8287, 0.6033]], "relaxed_in": "r²SCAN+rVV10", "starting_structure": "a calculated one from the Alexandria database"}, "values": {"band_gap_eV": 0.0}, "ground_state": {"method": "r²SCAN+rVV10", "program": "dft", "energy_above_hull_meV_per_atom": 90, "band_gap_eV": 0.12, "band_gap_with_spin_orbit_eV": 0.0, "magnetic_order": "ferromagnetic", "kind_of_order_is_decided_in_this_method": false}, "notes_on_the_results": {"notes": ["HSE06 closes the semilocal gap, though in our runs on magnetic salts it nearly always widened so narrow a gap, so its electrons may have settled in another state.", "Neither spin has a gap at the Fermi level in HSE06.", "The remaining notes are on the crystal's structure and ground state.", "The ground state's moments on plutonium are the spins alone, without the orbital moments that spin–orbit coupling brings. The real moments on plutonium, and their order, may be quite different, or they may vanish.", "The magnetic order is undecided, since the lowest states are too close to rank with confidence."]}, "run_times": {"this_property": ["HSE06 single point with band energies, 2 runs (15 atoms, 25 k-points, bands at 6 k-points, spin-polarised): 6.0 to 6.1 min each on 16 vCPUs (Intel Xeon).", "PBEsol+U single point, 3 runs (15 atoms, 2×2×2 k-mesh, spin-polarised): 20 to 40 s each on 4 vCPUs (Intel Xeon), summing to 89 s.", "PBEsol+U search for the lowest filling of the orbitals (15 atoms, 2×2×2 k-mesh, spin-polarised, light settings): 25 s on 4 vCPUs (Intel Xeon).", "Together these used 3.3 vCPU-hours."]}}